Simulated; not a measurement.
{"formula": "Rb2Zn3PuF12", "space_group": "C2/m", "property": "magnetic ground state among collinear orders", "method": {"name": "r²SCAN+U (U = 1 eV on Pu)", "program": "dft", "known_error": "Our tests don't give its error for the magnetic order of a compound of Np or Pu, and it can choose the wrong order, or give one to a crystal that really has none."}, "notes": ["The moments are spins alone, and a site's is that within a sphere whose radius is about 0.4 of its atom's shortest bond.", "The values with spin–orbit coupling rest on a further run, with no atom moved and the spins started along c. All the others leave it out. A small change in an actinide's spin doesn't show that the coupling matters little.", "The moments on plutonium are the spins alone, without the orbital moment, which opposes the spin and is usually as large or larger. The real moments on plutonium, and their order, may be quite different, or they may vanish."], "caution": "Some of these results are doubtful; see the notes after them.", "structure": {"cell": {"a": 11.737, "b": 7.468, "c": 7.043, "beta": 119.91}, "sites": [["Rb", "4i", 0.391, 0, 0.1019], ["Zn", "2a", 0, 0, 0], ["Zn", "4f", 0.25, 0.25, 0.5], ["Pu", "2c", 0, 0, 0.5], ["F", "4i", 0.1209, 0, 0.8675], ["F", "4i", 0.2467, 0, 0.5927], ["F", "8j", 0.0856, 0.1927, 0.2237], ["F", "8j", 0.1221, 0.2569, 0.6185]], "relaxed_in": "r²SCAN+U (U = 1 eV on Pu)", "starting_structure": "a calculated one from the Alexandria database"}, "values": {"magnetic_order": "ferromagnetic", "kind_of_order_is_decided_in_this_method": false, "net_moment_μB_per_formula_unit": 4.0, "magnetisation_T": 0.17, "site_moments_μB": {"Pu": 3.61}, "with_spin_orbit": {"sizes_of_spin_moments_μB": {"Pu": 3.46}, "net_spin_moment_μB_per_formula_unit": 3.86}, "without_it_on_the_same_k_points": {"sizes_of_spin_moments_μB": {"Pu": 3.61}, "net_spin_moment_μB_per_formula_unit": 4.0}, "list_of_orders": [{"order": "parallel spins", "energy_meV_per_magnetic_atom": 0}, {"order": "spins opposed in half of the Pu–Pu pairs at 6.96 Å and all at 7.04 Å", "energy_meV_per_magnetic_atom": 0.1}, {"order": "spins opposed in none of the Pu–Pu pairs at 6.96 Å and all at 7.04 Å", "energy_meV_per_magnetic_atom": 0.1}, {"order": "spins opposed in half of the Pu–Pu pairs at 6.96 Å and none at 7.04 Å", "energy_meV_per_magnetic_atom": 0.1}, {"order": "spins opposed in all of the Pu–Pu pairs at 6.96 Å and none at 7.04 Å", "energy_meV_per_magnetic_atom": 0.1}]}, "ground_state": {"method": "r²SCAN+U", "program": "dft", "energy_above_hull_meV_per_atom": 61}, "notes_on_the_results": {"notes": ["By their coarse meshes of k-points, the list's energies can be several meV off.", "The lowest orders that were compared lie within 1 meV per magnetic atom of each other, so in this method the crystal would order only below about 10 K, if at all, unless other pairs of spins couple more strongly.", "The crystal's relaxation moved far from the starting structure.", "The crystal's relaxation began in space group R-3m with 18 atoms in the primitive cell, and didn't keep that symmetry.", "The magnetic order is undecided, since the lowest states are too close to rank with confidence. One of them has opposed spins and no net moment, and the values are for another.", "This is the lowest state found from ten collinear starts. The list's distances and energies, per Pu, are from rougher runs with fewer k-points, on the structure relaxed from parallel spins. With the full k-points, and relaxed only where that promised a gain, the best other state lies within 0.1 meV per Pu of it. The list leaves out further states, from +0.3 up.", "The electrons with a U may settle in several states, and this is the lowest that a search found in this cell."]}}